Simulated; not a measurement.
{"formula": "HfMoFe4", "space_group": "F-43m", "property": "plasma frequency and Fermi velocity", "method": {"name": "r²SCAN", "program": "The DFT code and BoltzTraP2 26.3.1", "known_error": "In our tests on 28 metals, its plasma frequencies missed the measured ones by 13% in the median and were mostly too high, most of all in the magnets Fe and FeSn, at 1.7 and 2.6 times the measured."}, "notes": ["BoltzTraP2 interpolated the bands from 104 irreducible k-points. The sums over the Fermi surface are at 300 K, without spin–orbit coupling. The plasma frequency is Drude's, unscreened. All electrons are taken to have one mean free path λ, which isn't calculated. Correlations that make electrons heavier are left out.", "These are the figures of the magnetic order that is given, and can change much with that order.", "The remaining notes are on the crystal's structure and ground state.", "r²SCAN puts the magnetic metals Cr, Fe and Co too low in energy beside many of their compounds, so one that has been made can seem unstable, most of all where that element is among its competing phases.", "r²SCAN can give a metal moments that are too large, or that the real one lacks, and can choose the wrong order."], "values": {"plasma_frequency_eV": 3.19, "rms_fermi_velocity_1e5_m_per_s": 2.53, "resistivity_times_mean_free_path_1e-16_ohm_m2": 13.4, "spin_polarisation_of_current_percent": 7}, "structure": {"cell": {"a": 6.917}, "sites": [["Hf", "4a", 0, 0, 0], ["Mo", "4c", 0.25, 0.25, 0.25], ["Fe", "16e", 0.6244, 0.6244, 0.6244]], "relaxed_in": "r²SCAN", "starting_structure": "a calculated one from the Alexandria database"}, "ground_state": {"method": "r²SCAN", "program": "dft", "energy_above_hull_meV_per_atom": 114, "magnetic_order": "ferromagnetic"}, "notes_on_the_results": {"notes": ["The mean plasma frequency is 2.33 eV for the majority spin and 2.18 eV for the minority spin, which add in squares. In these sums the two spins have 0.58 and 0.26 states per eV and atom, with root-mean-square velocities of 2.23 and 3.11 × 10⁵ m/s. With one relaxation time, the current's spin polarisation is 7%, in favour of the majority spin."]}, "run_times": {"this_property": ["r²SCAN single point with band energies, 2 runs (6 atoms, 10×10×10 k-mesh, spin-polarised): 13 s (bands at 45 k-points) and 17 s (bands at 104 k-points) on 4 vCPUs (AMD EPYC).", "r²SCAN single point with band energies (6 atoms, 10×10×10 k-mesh, bands at 320 k-points, spin-polarised): 23 s on 16 vCPUs (AMD EPYC).", "BoltzTraP2, band interpolation and Boltzmann transport, 2 runs (6 atoms, 7 bands): 5 s (45 irreducible k-points) and 5 s (104 irreducible k-points) on 4 vCPUs (AMD EPYC).", "Together these used 8.8 vCPU-minutes."]}}